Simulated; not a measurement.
{"formula": "Y4Ta2In3C3", "space_group": "C2/c", "property": "relaxed structure and formation energy", "method": {"name": "r²SCAN", "program": "dft", "known_error": "On alloys and other crystals with few anions or none in our tests, it missed measured formation enthalpies by 0.05 eV per atom and volumes by 1.5% on average. Its competing phases and elements may have used any of our builds. Put on one zero, their energies agreed within 0.13 meV per atom in nine of ten, but about one magnetic run in fifty ended in another state."}, "notes": ["A learned potential took the relaxation's first steps, and DFT finished it. No distortion of lower symmetry was looked for, except any that an order of spins or orbitals brings, so the crystal may be unstable against one.", "The values with spin–orbit coupling rest on a further run, with no atom moved. All the others leave it out.", "The hull is built from a list of measured and predicted phases of these elements, in the same method. Most of those were relaxed by a learned potential and then loosely by DFT, which in a few left the potential's cell as it was.", "In our tests the cohesive energies of 22 transition metals missed by 0.4 eV per atom on average, and a compound carries its elements' errors in proportion.", "The states at the Fermi level are averaged over about 0.1 eV.", "A label such as Y1 counts that element's sites, in the structure's order.", "Our list of phases has no other structure of this formula, so none was compared."], "structure": {"cell": {"a": 10.4, "b": 6.044, "c": 15.446, "beta": 103.74}, "sites": [["Y", "8f", 0.1162, 0.0716, 0.0936], ["Y", "8f", 0.2112, 0.0908, 0.4064], ["Ta", "8f", 0.0651, 0.4109, 0.9303], ["In", "4e", 0, 0.8625, 0.25], ["In", "8f", 0.1397, 0.4432, 0.2461], ["C", "4c", 0.25, 0.25, 0], ["C", "8f", 0.0726, 0.282, 0.4999]], "relaxed_in": "r²SCAN", "before_relaxation": {"source": "a calculated one from the Open Quantum Materials Database", "space_group": "C2/c", "cell": {"a": 10.405, "b": 6.048, "c": 15.575, "beta": 103.65}, "sites": [["Y", "8f", 0.116, 0.0715, 0.0928], ["Y", "8f", 0.2116, 0.0903, 0.4072], ["Ta", "8f", 0.0652, 0.4109, 0.9306], ["In", "4e", 0, 0.8645, 0.25], ["In", "8f", 0.1418, 0.4399, 0.2462], ["C", "4c", 0.25, 0.25, 0], ["C", "8f", 0.073, 0.2808, 0.5]]}}, "values": {"formation_energy_eV_per_atom": -0.593, "energy_above_hull_meV_per_atom": 76, "cohesive_energy_eV_per_atom": 5.8, "band_gap_eV": 0.0, "states_at_fermi_level_per_eV_per_atom": 0.35, "unenhanced_sommerfeld_coefficient_mJ_per_K2_per_mol_of_atoms": 0.84, "density_g_per_cm3": 7.73, "volume_Å3_per_atom": 19.65, "magnetic_order": "none", "formation_energy_with_spin_orbit_eV_per_atom": -0.595, "band_gap_with_spin_orbit_eV": 0.0, "states_at_fermi_level_with_spin_orbit_per_eV_per_atom": 0.36, "dimensions_of_bonding": 3, "is_polar": false, "nearest_neighbours_Å": {"Ta–C": 2.13, "Y–C": 2.48, "In–In": 2.93}, "neighbours": {"Y1 and Y2": "3 C at 2.48 to 2.56 Å, 3 In at 3.17 to 3.24 Å, 4 Ta at 3.19 to 3.63 Å and 5 Y at 3.41 to 3.61 Å", "Ta": "3 C (1 at 2.13, 1 at 2.14 and 1 at 2.20 Å), 1 Ta at 3.00 Å, 3 In (1 at 3.16, 1 at 3.17 and 1 at 3.24 Å) and 8 Y at 3.19 to 3.63 Å", "In1 and In2": "2 In at 2.93 to 2.94 Å, 4 Y at 3.17 to 3.24 Å and 2 Ta at 3.16 to 3.24 Å", "C1": "2 Ta at 2.20 Å (180° apart) and 4 Y (2 at 2.48 and 2 at 2.49 Å) [CTa₂Y₄ octahedron, angles 85 to 95°]", "C2": "2 Ta at 2.13 and 2.14 Å (89° apart) and 4 Y (2 at 2.49, 1 at 2.55 and 1 at 2.56 Å) [CTa₂Y₄ octahedron, angles 84 to 103°]"}, "lowest_mixture_of_other_formulas": [{"formula": "Y3In5", "space_group": "Pnma", "share_of_atoms": 0.303, "formation_energy_eV_per_atom": -0.621, "structure_is_from": "the Materials Project"}, {"formula": "Y3InC", "space_group": "Pm-3m", "share_of_atoms": 0.303, "formation_energy_eV_per_atom": -0.691, "structure_is_from": "the Materials Project"}, {"formula": "YTa2C3", "space_group": "P-3m1", "share_of_atoms": 0.227, "formation_energy_eV_per_atom": -0.668, "structure_is_from": "our own calculations"}, {"formula": "Ta6C5", "space_group": "P3_112", "share_of_atoms": 0.167, "formation_energy_eV_per_atom": -0.718, "structure_is_by_analogy": true}], "energy_above_that_mixture_meV_per_atom": 76}, "notes_on_the_results": {"notes": ["Through its 3 C, each Y shares edges with 2 Y and 1 Ta, and corners with 5 Y (Y–C–Y 85 to 180°) and 4 Ta. Through its 3 C, Ta shares edges with 2 Y and 1 Ta, and corners with 8 Y and 1 Ta (Ta–C–Ta 180°). That count leaves out In.", "The formation energy is relative to hcp Y (ferromagnetic in r²SCAN, unlike the real metal; the moments lower that metal by about 40 meV per Y atom), bcc Ta, tetragonal In and graphite.", "No lower state came from starting with parallel spins."]}, "run_times": {"relaxation_and_ground_state": ["The learned potential PET-MAD, first guess at the structure, which DFT may not use (24 atoms): 20 s on 4 vCPUs (AMD EPYC).", "r²SCAN single point, 5 runs (24 atoms): from 6 s (72 k-points, light settings) to 49 s (192 k-points) on 16 vCPUs, summing to 2.0 min.", "r²SCAN relaxation (24 atoms, 100 k-points, 6 steps): 47 s on 16 vCPUs (Intel Xeon).", "r²SCAN single point with band energies (24 atoms, 96 k-points, bands at 164 k-points): 69 s on 16 vCPUs (Intel Xeon).", "r²SCAN single point with density of states (24 atoms, 42 k-points, 336-point k-mesh for the density of states): 31 s on 16 vCPUs (Intel Xeon).", "r²SCAN+SOC single point with density of states (24 atoms, 42 k-points, 336-point k-mesh for the density of states): 87 s on 16 vCPUs (Intel Xeon).", "Together these used 95 vCPU-minutes."]}}